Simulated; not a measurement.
{"formula": "TlCaBiI6", "space_group": "P312", "property": "refractive index and optical absorption", "method": {"name": "r²SCAN+rVV10 by independent particles, moved to HSE06's gap, without excitons, local fields, phonons or spin–orbit coupling", "program": "dft", "known_error": "In our tests on 54 crystals with direct gaps over 1.2 eV, it missed the refractive index measured below the gap by 3% on average, while Abbe numbers were about a quarter too high, and absorption near the edge was often only half the measured."}, "notes": ["If p, d or f levels of Tl, Bi and I form a band edge, spin–orbit coupling mixes them, which can brighten a weak or forbidden transition, though not one that parity forbids.", "The onsets share the error of HSE06's gap. In our tests on ten halides of Tl or Pb, HSE06 without spin–orbit coupling missed the measured gap by 0.3 eV on average, either way.", "In our tests on five halides of Tl or Pb, HSE06's gap with the coupling was 0.4 to 1.0 eV narrower than the measured one.", "Coordinates of k are in the reciprocal axes of the conventional cell.", "The remaining notes are on the crystal's structure and ground state.", "Without spin–orbit coupling, the gap in r²SCAN+rVV10 of a compound of Pb, Bi or Po can be far wider than the real one, as it is in PbTe and Bi₂Te₃.", "With spin–orbit coupling a gap in r²SCAN+rVV10 is usually too narrow, so it needn't be nearer the real one than the gap without."], "caution": "Some of these results are doubtful; see the notes after them.", "structure": {"cell": {"a": 7.893, "c": 7.39}, "sites": [["Tl", "1a", 0, 0, 0], ["Ca", "1d", "1/3", "2/3", 0.5], ["Bi", "1f", "2/3", "1/3", 0.5], ["I", "6l", 0.3639, 0.0031, 0.7439]], "relaxed_in": "r²SCAN+rVV10", "starting_structure": "a calculated one from the Alexandria database"}, "values": {"refractive_index_at_long_wavelengths": 2.28, "electronic_permittivity": 5.2, "refractive_index_at_589_nm": 2.47, "birefringence_at_long_wavelengths": 0.004, "birefringence_at_589_nm": 0.003, "abbe_number": 8.3, "onset_of_direct_absorption_at_1_per_μm_eV": 3.17, "onset_above_band_gap_eV": 0.26, "onset_of_direct_absorption_at_10_per_μm_eV": 3.42, "direct_absorption_at_589_nm_per_μm": 0, "efficiency_of_an_ideal_solar_cell_0.5_μm_thick_by_direct_absorption_percent": 2.7}, "ground_state": {"method": "r²SCAN+rVV10", "program": "dft", "energy_above_hull_meV_per_atom": 32, "magnetic_order": "none"}, "notes_on_the_results": {"notes": ["Every transition is moved up by 0.39 eV, which makes the least direct gap 3.14 eV, as in HSE06. The band gap in HSE06 is 2.91 eV, and without phonons nothing is absorbed between the two.", "The transition across r²SCAN+rVV10's least direct gap, at a point near k = (0.08, 0.08, 0.36), is weak: its Kane energy 2|p|²/m is 0.16 eV, as a mean over polarisations (0.23 across c and 0.01 along c). The first transition at that point whose mean Kane energy is 1 eV or more lies 0.38 eV higher.", "The polarisations' onsets lie close together: their spread, from where one reaches 1 per μm to where all do, is 0.04 eV.", "Up to 10 eV, the mean ε₂, smoothed by 0.1 eV, has peaks of 9.5 at 4.2 eV, 4.7 at 6.1 eV and 4.3 at 8.3 eV.", "Sunlight (AM1.5G) offers 2.4 mA/cm² above the band gap of 2.91 eV, of which a film 500 nm thick on a mirror, with no reflection at its front, absorbs 1.1 by direct transitions. With only the radiative loss of a perfect absorber with that gap, a film's efficiency would be 2.7%.", "Spin–orbit coupling, which is left out, narrows the least direct gap by 1.06 eV, and may move the onsets by as much. The absorption at 589 nm could then be much stronger. The Abbe number would be lower, with the edge so near to blue light. A solar cell's efficiency could be far from this one."]}, "run_times": {"this_property": ["HSE06 single point with band energies (9 atoms, 3×3×3 k-mesh, bands at 6 k-points): 34 s on 16 vCPUs (Intel Xeon).", "r²SCAN+rVV10 single point with independent-particle optics (9 atoms, 4×4×4 k-mesh, 141 bands, k·p interpolation between the k-points): 77 s on 4 vCPUs (Intel Xeon).", "r²SCAN+rVV10 single point with independent-particle optics (9 atoms, 4×4×4 k-mesh, 1 k-point for the optics, 31 empty bands): 52 s on 4 vCPUs (Intel Xeon).", "Together these used 18 vCPU-minutes."]}}